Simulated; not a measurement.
{"formula": "RbLiSiH6", "space_group": "P312", "property": "refractive index and optical absorption", "method": {"name": "r²SCAN by independent particles, moved to HSE06's gap, without excitons, local fields, phonons or spin–orbit coupling", "program": "dft", "known_error": "In our tests on 54 crystals with direct gaps over 1.2 eV, it missed the refractive index measured below the gap by 3% on average, while Abbe numbers were about a quarter too high, and absorption near the edge was often only half the measured."}, "notes": ["The onsets share the error of HSE06's gap. In our tests on 150 semiconductors to which it gave 1 to 4 eV, HSE06 missed the measured gap by 0.3 eV on average, and was up to about 1 eV too narrow in ionic ones.", "The remaining notes are on the crystal's structure and ground state.", "The gap in r²SCAN is typically 20 to 30% too narrow, by our tests."], "values": {"refractive_index_at_long_wavelengths": 1.69, "electronic_permittivity": 2.87, "refractive_index_at_589_nm": 1.73, "refractive_index_at_589_nm_by_polarisation": {"across c": 1.74, "along c": 1.72}, "birefringence_at_long_wavelengths": 0.017, "birefringence_at_589_nm": 0.021, "abbe_number": 26, "onset_of_direct_absorption_at_1_per_μm_eV": 4.13, "onset_above_band_gap_eV": 0.98, "onset_of_direct_absorption_at_10_per_μm_eV": 5.28, "direct_absorption_at_589_nm_per_μm": 0, "efficiency_of_an_ideal_solar_cell_0.5_μm_thick_by_direct_absorption_percent": 0.4}, "structure": {"cell": {"a": 4.748, "c": 5.828}, "sites": [["Rb", "1a", 0, 0, 0], ["Li", "1d", "1/3", "2/3", 0.5], ["Si", "1f", "2/3", "1/3", 0.5], ["H", "6l", 0.4, 0.0507, 0.6583]], "relaxed_in": "r²SCAN", "starting_structure": "a calculated one from the Alexandria database"}, "ground_state": {"method": "r²SCAN", "program": "dft", "energy_above_hull_meV_per_atom": 43, "magnetic_order": "none"}, "notes_on_the_results": {"notes": ["Every transition is moved up by 0.63 eV, which makes the least direct gap 3.30 eV, as in HSE06. The band gap in HSE06 is 3.15 eV, and without phonons nothing is absorbed between the two.", "The transition across r²SCAN's least direct gap, at Γ, is forbidden or nearly so: its Kane energy 2|p|²/m is under 0.01 eV. The first transition at that point whose mean Kane energy is 1 eV or more lies 2.99 eV higher.", "Direct absorption that is under 1 per μm, but can still matter in a thick piece, begins at the least direct gap of 3.30 eV.", "Some polarisation reaches 1 per μm at 3.97 eV, and at 4.24 eV all of them do, a spread of 0.26 eV. By axis, it is first reached at 4.24 eV across c and 3.97 eV along c.", "Up to 10 eV, the mean ε₂, smoothed by 0.1 eV, has peaks of 2.8 at 7.2 eV, 3.9 at 8.0 eV and 5.1 at 9.2 eV.", "Sunlight (AM1.5G) offers 1.2 mA/cm² above the band gap of 3.15 eV, of which a film 500 nm thick on a mirror, with no reflection at its front, absorbs 0.1 by direct transitions. With only the radiative loss of a perfect absorber with that gap, a film's efficiency would be 0.4%."]}, "run_times": {"this_property": ["HSE06 single point with band energies (9 atoms, 81 k-points, bands at 5 k-points): 12 s on 16 vCPUs (Intel Xeon).", "r²SCAN single point with independent-particle optics (9 atoms, 180 k-points, 37 bands, k·p interpolation between the k-points): 25 s on 4 vCPUs (Intel Xeon).", "r²SCAN single point with independent-particle optics (9 atoms, 180 k-points, 1 k-point for the optics, 15 empty bands): 9 s on 4 vCPUs (Intel Xeon).", "Together these used 5.5 vCPU-minutes."]}}